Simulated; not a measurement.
{"formula": "EuIrGe3", "space_group": "I4mm", "property": "the elastic constants, and the bulk, shear and Young's moduli", "method": {"name": "small strains, starting from the crystal as relaxed in BLYP", "program": "our DFT code", "run_in": "BLYP", "as_run": ["Our DFT code strained the relaxed crystal, in BLYP."], "in_general": "The cell is strained slightly along each independent direction, its atoms are relaxed, and the elastic constants are read from the stresses, in the ground state's own method and magnetic order. The moduli are Hill's means for a dense polycrystal at 0 K. They say how a perfect crystal gives at first, and nothing of when it yields or breaks. Our DFT code, VASP or ABINIT gives the forces and stresses, and our own scripts fit the constants to them. Outside our DFT code they also relax the atoms, and they correct VASP's stress for its cutoff."}, "notes": ["Our DFT code strained the relaxed crystal, in BLYP."], "values": {"bulk_modulus_in_GPa": 73, "shear_modulus_in_GPa": 32, "Young's_modulus_in_GPa": 84}, "structure": {"cell": {"a": 4.57, "c": 10.312}, "sites": [["Eu", "2a", 0, 0, 0], ["Ir", "2a", 0, 0, 0.3462], ["Ge", "2a", 0, 0, 0.5818], ["Ge", "4b", 0, 0.5, 0.243]], "relaxed_in": "BLYP", "starting_structure": "a calculated one from the Materials Project"}, "notes_on_the_results": {"notes": ["Elastic constants in GPa (atoms relaxed under strains of about 2%, x along a and y in the plane of a and b, averaged over magnetic domains): C₁₁ = 128, C₁₂ = 37.8, C₁₃ = 50.9, C₃₃ = 123, C₄₄ = 25.8, C₆₆ = 31.5.", "A polycrystal, by Hill's mean: bulk modulus 73.2 GPa, shear modulus 31.9 GPa, Young's modulus 83.7 GPa, Poisson's ratio 0.31."]}, "run_times": {"this_calculation": ["Our DFT code, BLYP relaxation in a fixed cell for the elastic constants, 9 runs (10 atoms, 11×11×11 k-mesh, spin-polarised): from 4.1 min (3 steps) to 24 min (4 steps) on 16 vCPUs, summing to 1.7 h."]}}